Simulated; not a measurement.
{"formula": "CuCrZrSe4", "space_group": "Imma", "property": "electric field gradients and quadrupole couplings", "method": {"name": "r²SCAN", "program": "dft", "known_error": "In our tests on 74 crystals, none a known magnet or with a U, 83 quadrupole couplings lay typically 10% from the measured ones, but small ones can be far off, and in four salts with nearly degenerate d orbitals Fe's Mössbauer splittings were mostly 1.6 to 3 times too large."}, "notes": ["The gradients are for atoms at rest. Vzz is the tensor's principal value of largest size. A coupling is the size of eQVzz/h, for the isotope's tabulated quadrupole moment Q (Stone, IAEA, INDC(NDS)-0833, 2021). A site's number counts its element's sites in the structure's order.", "The gradients are those of the magnetic state, whose order, uneven filling of the orbitals or slight distortion can give a site a gradient or an asymmetry that the structure's symmetry forbids. Where it makes a site's atoms differ, the largest is given. An NQR line leaves out the hyperfine field of that order, which would split it.", "The remaining notes are on the crystal's structure and ground state.", "r²SCAN can choose the wrong magnetic order, or give one to a crystal that really has none."], "caution": "Some of these results are doubtful; see the notes after them.", "values": {"sites": {"Cu": {"Vzz_1e21_V_per_m2": -1.99, "asymmetry": 0.81, "Vzz_axis": "along a", "isotope": "63Cu", "quadrupole_coupling_size_MHz": 10.6, "highest_NQR_line_MHz": 5.86}, "Cr": {"Vzz_1e21_V_per_m2": -1.1, "asymmetry": 0.67, "isotope": "53Cr", "quadrupole_coupling_size_MHz": 4.01, "highest_NQR_line_MHz": 2.15}, "Zr": {"Vzz_1e21_V_per_m2": 1.74, "asymmetry": 0.83, "isotope": "91Zr", "quadrupole_coupling_size_MHz": 7.39, "highest_NQR_line_MHz": 2.01}, "Se1": {"Vzz_1e21_V_per_m2": 8.43, "asymmetry": 0.79}, "Se2": {"Vzz_1e21_V_per_m2": -10.6, "asymmetry": 0.13}}}, "structure": {"cell": {"a": 7.565, "b": 7.607, "c": 10.658}, "sites": [["Cu", "4e", 0, 0.25, 0.6206], ["Cr", "4a", 0, 0, 0], ["Zr", "4c", 0.25, 0.25, 0.25], ["Se", "8h", 0, -0.0004, 0.7577], ["Se", "8i", 0.2306, 0.25, 0.9985]], "relaxed_in": "r²SCAN", "starting_structure": "a calculated one from the Materials Project"}, "ground_state": {"method": "r²SCAN", "program": "dft", "energy_above_hull_meV_per_atom": 9, "magnetic_order": "antiferromagnetic"}, "notes_on_the_results": {"notes": ["By Löwdin's projections, Cu's d orbitals hold 9.79 electrons, and dxy + dx²−y² − (dxz + dyz)/2 − dz² is −0.01, with z along the axis of Vzz. These counts move charge from anions to cations, so they compare only between sites with like neighbours, and to about 0.03 electron. A positive imbalance makes Vzz more positive, but uneven p orbitals, which aren't counted, often outweigh it.", "Where the asymmetry is near 1, Vzz's sign and axis say little.", "The remaining notes are on the crystal's structure and ground state.", "Calculated moments can open a gap as narrow as this crystal's in one that is really a metal, as r²SCAN's do in TaSe₂, though a real gap may also be wider."]}, "run_times": {"this_property": ["r²SCAN single point with electric field gradients, 2 runs (28 atoms, spin-polarised): 85 s (96 k-points) and 2.1 min (200 k-points) on 16 vCPUs (AMD EPYC).", "r²SCAN single point (28 atoms, 150 k-points, spin-polarised): 2.3 min on 16 vCPUs (AMD EPYC).", "Together these used 94 vCPU-minutes."]}}